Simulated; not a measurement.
{"property": "core-level binding energies and their shifts (XPS)", "surface": "Ru(0001), with a quarter layer of O in hcp hollows (2×2)", "species": "N2 (nitrogen), adsorbed whole. 1 of its N is bonded to 1 Ru of the surface.", "structure_from": "r²SCAN+rVV10 in our DFT code relaxed it, after a search with a learned potential. It's the lowest structure found in which the adsorbate stays whole, and its reactions, which may lead lower, weren't searched for. In that functional it lies at -0.95 eV from the clean slab and the free adsorbate.", "series": ["Core levels after adsorption of light diatomic gases on Ru(0001), with a quarter layer of O in hcp hollows (2×2), changing the molecule", "Core levels after adsorption of N2 on metals with adsorbed O, changing the metal, with its usual cover of O", "Core levels after adsorption of N2 on the metals, nitrides and oxides that meet in selective deposition, changing the surface", "Core levels after adsorption of N2 on Ru(0001), changing how the surface is ended"], "slab": "The slab was cut from the bulk crystal, with 4 atomic layers. The lowest 2 are held at the bulk's places. Here its cell has 64 Ru, 4 O and 2 N in all, on 1.01 nm², which makes 0.99 of the added species per nm².", "definition": "A binding energy is the energy that takes one electron out of that atom's core shell, with the other electrons relaxed and the nuclei held, as in the main line of an X-ray photoelectron spectrum (XPS). It counts from the Fermi level. For a shift from a gas, the clean face's work function is added. A shift is this line less the other, so that a positive one is a higher binding energy. Its initial-state part is the change in the depth of the shell's Kohn–Sham level without a hole, and its final-state part is the rest, which is negative where the hole is better screened. Satellites, multiplets and vibrations are left out.", "method": "Plane-wave PAW DFT in VASP 6.6.1, in r²SCAN, RPBE and PBEsol, all on that one structure, with a cutoff of 450 eV, real-space projectors, Gaussian smearing of 0.15 eV, a shifted 3×3 mesh, and the Coulomb kernel cut off across the vacuum. The PAW files are Ru, O and N_GW. Each energy is the difference of two self-consistent total energies, with and without the hole (ΔSCF). The hole is spherical and has no spin, and the rest of the core is frozen. The runs have no spin. The electron goes to the Fermi level. Our own classical correction, for a charge and its mirror image with the calculated dipole, takes out the repulsion of the hole's periodic images. Charges are Bader's, from critic2, and count the hole's own. They're only a rough guide to a shift, since a hole makes its atom's basin swell, and the border between two atoms of one element moves easily. So a species' gain of Bader electrons overstates what the hole draws from the slab, most of all where its atom is bonded to the surface. A bond here is a distance within about 0.4 Å of the sum of two covalent radii.", "scale": "The calculation gives only differences, so each functional is made to match one measured line of each element, which no shift depends on: N 1s at 405.52 eV in NH3 gas (as given by Jana and Herbert, 2023); Ru 3d5/2 at 280 eV from the Fermi level in ruthenium (as given by the X-Ray Data Booklet).", "known_errors": "Our lab check was on faces of metals, clean and with atoms or small molecules. r²SCAN missed 19 measured shifts of the substrate's own top atoms by 0.07 eV on average, or 20% of their mean size (RPBE by 0.06 eV and PBEsol by 0.06 eV), and by 0.1 at most, and had the right sign in 15 of the 15 of 0.2 eV or more. It missed 34 binding energies by 0.20 eV on average, or 0.05% (RPBE by 0.26 eV and PBEsol by 0.27 eV), and by 0.7 at most. In a change of those from one species or surface to another it missed by 0.29 eV, or 23% of the changes' mean size. That met our own marks. On the molecules by which we chose the PAW files, r²SCAN's shifts differed on average from those of all-electron PySCF, whose whole core relaxes, by 0.04 eV for N (1%; 8 molecules; 0.02 eV in the final-state part alone) and 0.34 eV for Ru (5%; 3 molecules; 0.07 eV in the final-state part alone). In tests on Al, Cu or Ru, a line moved by 0.02 eV on average and 0.07 at most with the holes twice as far apart, at the same coverage (6 holes, in PBEsol); by 0.01 eV on average and 0.02 at most with a finer k-mesh (6 holes, in PBEsol); by 0.04 eV on average and 0.14 at most with a cutoff of 600 eV and exact projectors (6 holes, in r²SCAN). At the top of a tall species the holes' distance moved one by 0.11 eV. No thicker slab of a metal was tested. No shift of a surface species from a free molecule was checked against measurements, and such a one also has the error of the face's vacuum level. The lines are for this coverage, and include the field of the species in the other cells. In three PBEsol tests outside metals, a quarter of the coverage moved a line by 0.14 to 0.37 eV, or 14 to 27% of the species' change to the vacuum level. A line also depends on its structure: bonds 0.02 Å shorter moved one molecule's Hf 4f by 0.22 eV.", "substrate": {"about": "Its own lines are of a hole in a supercell of 96 atoms of the bulk crystal, at the slab's calculated lattice. The scales' crystals have lattices of their own, so even a pure metal's line can differ a little from the one that sets its scale.", "binding_energy_eV": {"Ru 3d5/2": {"r²SCAN": 279.99, "RPBE": 280.0, "PBEsol": 279.99}}, "clean_face's_work_function_eV": {"r²SCAN": 5.21, "RPBE": 5.02, "PBEsol": 5.3}, "work_function_with_the_species_in_r²SCAN_eV": 5.28}, "lines": [{"line": "N 1s", "atom": "N1", "which_is": "N in N2, bonded to N, and to Ru of the surface", "atoms_like_it_with_itself": 1, "bond_lengths_ang": {"N": [1.11], "surface Ru": [1.99]}, "height_over_the_clean_face's_outermost_heavy_atom_ang": 0.8, "binding_energy_eV": {"r²SCAN": 400.29, "RPBE": 400.08, "PBEsol": 400.26}, "shifts": [{"from": "free N2's N bonded to N", "eV": {"r²SCAN": -4.38, "RPBE": -4.57, "PBEsol": -4.32}, "initial-state_part_in_r²SCAN_eV": 1.1, "final-state_part_in_r²SCAN_eV": -5.48}], "in_r²SCAN": {"bader_charge_without_and_with_the_hole_e": [-0.49, -0.78], "species'_gain_of_bader_electrons_with_the_hole": 0.92, "correction_for_the_hole's_images_already_included_eV": 0.0}}, {"line": "N 1s", "atom": "N2", "which_is": "N in N2, bonded to N", "atoms_like_it_with_itself": 1, "bond_lengths_ang": {"N": [1.11]}, "height_over_the_clean_face's_outermost_heavy_atom_ang": 1.9, "binding_energy_eV": {"r²SCAN": 398.81, "RPBE": 398.67, "PBEsol": 398.78}, "shifts": [{"from": "free N2's N bonded to N", "eV": {"r²SCAN": -5.86, "RPBE": -5.98, "PBEsol": -5.8}, "initial-state_part_in_r²SCAN_eV": 0.22, "final-state_part_in_r²SCAN_eV": -6.08}], "in_r²SCAN": {"bader_charge_without_and_with_the_hole_e": [0.31, -0.61], "species'_gain_of_bader_electrons_with_the_hole": 0.99, "correction_for_the_hole's_images_already_included_eV": 0.0}}, {"line": "Ru 3d5/2", "atom": "Ru3", "which_is": "surface Ru bonded to 9 Ru, and to N of the species", "atoms_like_it_with_itself": 1, "bond_lengths_ang": {"Ru": "2.62 to 2.71", "species N": [1.99]}, "height_over_the_clean_face's_outermost_heavy_atom_ang": -1.2, "binding_energy_eV": {"r²SCAN": 279.76, "RPBE": 279.78, "PBEsol": 279.79}, "shifts": [{"from": "the substrate's own line", "eV": {"r²SCAN": -0.24, "RPBE": -0.21, "PBEsol": -0.2}, "initial-state_part_in_r²SCAN_eV": -0.3, "final-state_part_in_r²SCAN_eV": 0.06}], "in_r²SCAN": {"bader_charge_without_and_with_the_hole_e": [0.14, -0.15], "correction_for_the_hole's_images_already_included_eV": 0.0}}], "agreement_of_the_functionals": {"shifts_whose_sign_they_agree_on": 3, "shifts_whose_sign_they_disagree_on": 0, "their_mean_span": "0.16 eV, or 5% of the shifts' mean size"}, "clean_face's_top_atoms'_binding_energies_in_r²SCAN_eV": ["Ru bonded to O and 9 Ru, 1.1 Å deep: 280.10", "Ru bonded to 9 Ru, 1.2 Å deep: 279.49", "Ru bonded to 12 Ru, 3.2 Å deep: 280.20"], "structure": {"about": "In Å, with z along the outward normal. The atoms with lines are numbered, and the rest of the species and the slab's nearest atoms follow.", "cell_ang": [[10.788, 0.0, 0.0], [-5.394, 9.343, 0.0], [0.0, 0.0, 20.0]], "atoms": ["N1 0.00 0.00 0.00", "N2 0.00 0.00 1.11", "Ru3 0.00 0.00 -1.99", "Ru 0.00 -1.59 -4.07", "Ru -1.38 0.79 -4.08", "Ru 1.37 0.79 -4.07", "Ru -1.28 -2.39 -1.98", "Ru -2.71 0.09 -1.98", "Ru 1.27 -2.39 -1.98", "Ru -1.43 2.30 -1.99", "Ru 2.71 0.09 -1.99", "Ru 1.44 2.30 -1.98", "O -2.70 -1.56 -0.85", "O 2.70 -1.56 -0.85", "O 0.00 3.12 -0.85"]}, "run_times": ["the ground state of a slab in VASP, in PBEsol and then RPBE and then r²SCAN (70 atoms): 2,028 s on 16 vCPUs (AMD EPYC).", "a core hole of a slab in VASP, in PBEsol and then RPBE and then r²SCAN, 3 runs (70 atoms): 1,171 to 1,989 s each on 16 vCPUs (AMD EPYC)."]}